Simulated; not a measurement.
{"formula": "SrNdAl3O7", "space_group": "Cmm2", "property": "refractive index and optical absorption", "method": {"name": "r²SCAN by independent particles, moved to HSE06's gap, without excitons, local fields, phonons or spin–orbit coupling", "program": "our DFT code", "known_error": "We have no test with 4f electrons held in the core, and in our tests on 54 other crystals with direct gaps over 1.2 eV, it missed the refractive index measured below the gap by 3% on average."}, "notes": ["The 4f electrons of Nd are held in the core, so every transition from or to them is missing, and the real crystal can absorb light below these onsets.", "The remaining notes are on the crystal's structure and ground state.", "Nd is calculated as trivalent, with its 4f electrons held in the core, so their moment and levels are left out. Its PAW file is pslibrary's, regenerated with an added f projector that was set by agreement with VASP.", "The gap in r²SCAN is usually too narrow, but the 4f levels that are left out, above all Pr's and Tb's, can really lie inside a wide gap, and make the real one narrower still."], "structure": {"cell": {"a": 11.104, "b": 11.108, "c": 5.187}, "sites": [["Sr", "4e", 0, 0.1607, 0], ["Nd", "4d", 0.3381, 0, 0.0206], ["Al", "4c", 0.25, 0.25, 0.5074], ["Al", "4d", 0.1451, 0, 0.4706], ["Al", "4e", 0, 0.3581, 0.5488], ["O", "2a", 0, 0, 0.3487], ["O", "2b", 0, 0.5, 0.699], ["O", "4d", 0.1525, 0, 0.8028], ["O", "4e", 0, 0.369, 0.2144], ["O", "8f", 0.1262, 0.2922, 0.6973], ["O", "8f", 0.2158, 0.1234, 0.3138]], "relaxed_in": "r²SCAN", "starting_structure": "a calculated one from the Materials Project"}, "values": {"refractive_index_at_long_wavelengths": 1.72, "electronic_permittivity": 2.96, "refractive_index_at_589_nm": 1.74, "refractive_index_at_589_nm_by_polarisation": {"along a": 1.76, "along b": 1.72, "along c": 1.74}, "birefringence_at_long_wavelengths": 0.034, "birefringence_at_589_nm": 0.035, "abbe_number": 55, "onset_of_direct_absorption_at_1_per_μm_eV": 6.26, "onset_above_band_gap_eV": 0.29, "onset_of_direct_absorption_at_10_per_μm_eV": 7.04, "direct_absorption_at_589_nm_per_μm": 0, "efficiency_of_an_ideal_solar_cell_0.5_μm_thick_by_direct_absorption_percent": 0.0}, "ground_state": {"method": "r²SCAN", "program": "our DFT code", "energy_above_hull_meV_per_atom": 6, "magnetic_order_without_4f_moments": "none"}, "notes_on_the_results": {"notes": ["Every transition is moved up by 1.01 eV, which makes the least direct gap 6.22 eV, as in HSE06. The band gap in HSE06 is 5.97 eV, and without phonons nothing is absorbed between the two.", "The transition across r²SCAN's least direct gap, at Γ, is allowed: its Kane energy 2|p|²/m is 1.67 eV, as a mean over polarisations (0.00 along a, 5.0 along b and 0.00 along c). Another strong transition lies only 0.06 eV higher, and isn't counted.", "Some polarisation reaches 1 per μm at 6.22 eV, and at 6.58 eV all of them do, a spread of 0.36 eV. By axis, it is first reached at 6.28 eV along a, 6.22 eV along b and 6.58 eV along c.", "Up to 13 eV, the mean ε₂, smoothed by 0.1 eV, has a peak of 4.0 at 9.9 eV.", "The onsets share the error of HSE06's gap. In our tests on crystals other than halides to which it gave 4 to 6 eV, HSE06 missed 14 measured band gaps by 0.4 eV on average, nearly always too narrow, and 28 edges of absorption by as much, either way."]}, "run_times": {"this_property": ["Our DFT code, HSE06 single point (24 atoms, 16 k-points): 47 s on 16 vCPUs (Intel Xeon).", "Our DFT code, r²SCAN single point with independent-particle optics (24 atoms, 48 k-points, 12-point k-mesh for the optics, 162 bands, k·p interpolation between the k-points): 98 s on 4 vCPUs (Intel Xeon).", "Our DFT code, r²SCAN single point with independent-particle optics (24 atoms, 48 k-points, 1 k-point for the optics, 65 empty bands): 48 s on 4 vCPUs (Intel Xeon).", "Together these used 22 vCPU-minutes."]}}